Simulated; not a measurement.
{"material": "amorphous SiO₂/largely crystalline HfO₂ with an oxide layer of 75% Ga and 25% Nb", "family": "dipole layers between amorphous silica and largely crystalline hafnia", "design": {"dopant": "Nb", "codopant": "Ga", "share": 75}, "added_cations_1e14_per_cm2": {"Ga": 5.44, "Nb": 1.81}, "method": "Learned potentials made this structure. NEP89 quenched the two films, and PET-MAD relaxed them, and then, with every mass set to 25 u, melted the middle of the stack at 5000 K, held it at 3200 K for 4.5 ps, cooled it to 1400 K in 9 ps and then to 100 K, and relaxed it. r²SCAN at 500 eV (PAW, Γ point, dipole correction) then relaxed it for up to 12 steps, towards 0.12 eV/Å. Atoms tagged 0 stayed where the potentials put them, and those tagged 2 moved as one body. The undoped stacks' and crystalline oxides' values were calculated beforehand in the DFT code, with the same PAW files. A threshold shift is the vacuum step of a blank, which is the same stack with a layer of HfO₂, less this stack's.", "check_against_measurements": "This method missed its check: for six elements, differences between mean shifts were 0.32 V off, where 0.25 was allowed and predicting no change gives 0.44. That supports a large change's direction, and not its size. The other quantities are unchecked. No measured shift was compared for Ga. No measured shift was compared for Nb.", "limits": "There is no silicon channel, gate metal or fixed charge, and the layer was put at the interface by hand. The potentials have no explicit long-range electrostatics. PET-MAD's energies favour large dipoles more than r²SCAN's do, so it probably exaggerates differences between layers. The slab's free faces can set its gap. The melt's height is fixed by an assumed volume for each oxide, which the added thickness mostly repeats.", "note": "This is one small glass. Its step scatters from glass to glass by 0.6 to 1.2 V, depending on the layer, so only the mean of many is a prediction. A state's shares are as the DFT code divides it among the atoms, and another division would give other shares.", "zero_of_the_shifts": "The blank only adds HfO₂ to HfO₂, which should shift nothing, yet its vacuum step lies 0.26 ± 0.05 V from that of the stack with no layer, for an unknown cause. So the zero of these shifts is unsure by about that much, and those from the blank were mostly more negative than the measured ones.", "threshold_shift_of_all_cells_V": {"mean": 0.107, "standard_error": 0.062, "cells": 126, "mean_from_the_stack_with_no_layer": 0.369}, "r2SCAN": {"vacuum_step_hafnia_less_silica_eV": -2.042, "slab_gap_eV": 3.44, "highest_filled_state_shares": {"O": 0.95, "Si": 0.0, "Hf": 0.05, "Ga": 0.0, "Nb": 0.0}, "lowest_empty_state_shares": {"O": 0.33, "Si": 0.0, "Hf": 0.07, "Ga": 0.01, "Nb": 0.6}, "threshold_shift_V": 0.472, "largest_force_left_eV_per_angstrom": 0.079, "dopants": {"Ga": {"effective_coordination_number": 4.05, "oxygen_bond_angstrom": 1.855, "share_of_its_oxygens_on_Si": 0.5, "share_of_its_oxygens_on_Hf": 0.5}, "Nb": {"effective_coordination_number": 4.99, "oxygen_bond_angstrom": 1.951, "share_of_its_oxygens_on_Si": 0.0, "share_of_its_oxygens_on_Hf": 0.91}}, "Si_O_Si_bridges": 41, "oxygens_on_one_Si": 13, "O_O_bonds": 0}, "structure_from_the_learned_potentials": {"cell_angstrom": [10.5, 10.5, 29.0], "elements": "O Si Si O O Si Si O O Si O O O O O O Si Si O O O O O Si O O O O O Si O O Si Si Si O O O O O Si O Si O O Si O Si O O O O O O Si Si Si O Si O Si O O O O O Si Si Si O O O O O O O Hf O O Hf Hf O Hf O Hf O O Hf O O O Hf O O Hf O Hf O O Hf O O O O Hf O O O Hf Hf O O O Hf O Hf O Hf O O O Hf O Hf O Hf O O O Hf O O Hf O O Hf O Hf O O O Hf O O Ga Nb O Nb O O Ga Ga O O Ga Ga Ga O O O O O O O O O", "tags": "0111011010010010000011001111000001011000110100110100011000110100110110001221211212112121121222211112112222122112222121112112211212111221221121221111111111111111111111", "positions_angstrom": [[3.617, 1.126, 7.447], [0.631, 0.766, 11.706], [5.48, 2.462, 13.29], [6.108, 2.867, 10.206], [2.63, 7.328, 5.62], [9.068, 7.451, 12.389], [3.201, 1.92, 11.621], [6.095, 4.151, 5.857], [8.438, 8.62, 13.237], [1.507, 3.139, 6.243], [9.418, 0.23, 6.074], [1.329, 7.856, 9.791], [2.141, 4.634, 6.004], [0.182, 6.115, 6.066], [3.023, 1.793, 10.007], [10.441, 2.784, 5.91], [6.279, 2.517, 6.047], [1.749, 6.162, 6.396], [7.219, 9.412, 6.926], [8.988, 1.961, 7.997], [0.358, 5.677, 10.98], [0.046, 1.056, 10.199], [2.459, 2.173, 5.346], [8.832, 9.543, 7.026], [2.323, 7.662, 15.088], [3.772, 8.929, 10.382], [9.499, 7.847, 10.881], [3.606, 8.68, 13.026], [9.32, 8.074, 6.63], [2.61, 7.685, 8.716], [4.846, 8.746, 6.387], [6.202, 2.205, 7.646], [6.778, 5.261, 6.848], [7.285, 2.164, 11.084], [9.443, 6.507, 7.002], [7.957, 0.994, 10.216], [0.779, 4.595, 13.562], [1.699, 2.822, 7.838], [9.465, 6.393, 8.633], [7.808, 2.2, 5.596], [0.727, 7.575, 14.872], [5.344, 7.048, 11.366], [3.26, 8.761, 6.163], [0.206, 7.087, 13.197], [5.09, 1.649, 5.331], [9.194, 1.832, 6.372], [3.896, 0.508, 12.034], [3.167, 9.602, 11.744], [9.324, 9.931, 8.525], [8.126, 6.181, 12.368], [3.969, 6.852, 9.029], [2.619, 8.9, 7.641], [6.53, 4.688, 8.347], [1.58, 9.904, 11.672], [1.086, 5.742, 12.45], [3.077, 2.262, 8.474], [6.088, 8.315, 7.293], [6.265, 6.781, 6.803], [10.461, 6.924, 9.929], [1.665, 1.98, 12.126], [3.602, 1.123, 5.816], [4.192, 2.971, 12.383], [8.343, 5.433, 6.503], [1.749, 6.509, 8.004], [6.368, 3.773, 13.835], [10.007, 0.633, 12.82], [5.746, 3.326, 8.724], [9.245, 0.89, 9.241], [4.916, 7.758, 10.009], [5.972, 8.356, 8.926], [3.092, 10.142, 5.313], [4.138, 3.494, 8.574], [3.191, 2.784, 16.387], [0.211, 7.925, 21.663], [0.26, 9.677, 23.618], [8.71, 3.13, 16.452], [1.626, 9.675, 22.143], [1.708, 7.951, 18.184], [0.571, 4.25, 17.724], [6.874, 2.668, 22.162], [5.493, 7.032, 16.014], [5.463, 0.923, 21.673], [10.443, 4.374, 15.358], [6.594, 8.053, 17.839], [9.466, 4.419, 23.254], [6.505, 1.593, 12.386], [8.318, 9.672, 23.683], [5.228, 0.781, 19.617], [6.455, 2.386, 19.904], [7.986, 4.418, 21.875], [6.136, 3.03, 16.832], [6.874, 6.169, 22.161], [3.061, 9.673, 23.678], [8.32, 6.172, 23.683], [1.625, 2.674, 22.141], [6.614, 9.628, 19.964], [0.074, 7.982, 19.511], [8.696, 4.498, 14.465], [4.864, 6.247, 14.374], [6.878, 9.67, 22.157], [3.922, 6.446, 20.07], [8.957, 0.931, 17.955], [5.504, 2.668, 23.634], [5.459, 4.418, 21.675], [1.624, 6.175, 22.143], [2.74, 7.925, 21.859], [0.193, 6.311, 15.753], [7.989, 7.92, 21.87], [9.464, 7.921, 23.253], [10.181, 4.359, 19.604], [3.675, 1.391, 18.47], [5.46, 7.914, 21.675], [8.319, 2.668, 23.687], [9.467, 0.922, 23.252], [5.505, 6.167, 23.634], [7.893, 9.656, 18.294], [0.209, 4.424, 21.662], [2.527, 9.861, 18.17], [3.31, 10.288, 16.313], [1.149, 0.897, 17.95], [0.262, 2.674, 23.619], [7.645, 2.587, 18.295], [1.271, 2.715, 19.811], [4.208, 4.422, 23.256], [5.504, 9.671, 23.624], [7.923, 6.4, 18.307], [1.353, 9.775, 19.982], [2.743, 0.923, 21.857], [7.075, 5.764, 16.451], [4.208, 7.921, 23.256], [9.439, 6.296, 19.709], [9.208, 2.57, 19.826], [10.415, 0.945, 19.614], [2.739, 4.427, 21.859], [0.26, 6.172, 23.62], [5.326, 7.82, 19.518], [0.214, 0.928, 21.661], [4.209, 0.921, 23.254], [0.68, 2.464, 15.962], [6.28, 0.628, 17.844], [7.991, 0.921, 21.867], [4.74, 1.519, 16.481], [3.062, 2.674, 23.67], [3.062, 6.175, 23.675], [7.927, 4.48, 12.803], [2.812, 6.132, 18.692], [5.034, 1.595, 14.568], [1.914, 2.785, 17.706], [6.736, 6.426, 19.909], [8.303, 4.455, 18.571], [7.203, 4.043, 15.611], [9.357, 9.946, 14.032], [8.55, 0.336, 15.386], [0.107, 9.022, 15.053], [4.198, 6.797, 12.793], [9.609, 1.503, 16.172], [3.541, 9.034, 14.916], [1.32, 6.105, 19.961], [2.624, 6.067, 12.286], [8.338, 3.288, 11.55], [9.147, 8.054, 17.934], [3.045, 4.351, 18.393], [9.306, 9.689, 19.782], [4.229, 7.014, 17.617], [5.295, 8.822, 15.376], [4.09, 9.479, 19.362]]}, "structure_after_r2SCAN": {"cell_angstrom": [10.5, 10.5, 29.0], "elements": "O Si Si O O Si Si O O Si O O O O O O Si Si O O O O O Si O O O O O Si O O Si Si Si O O O O O Si O Si O O Si O Si O O O O O O Si Si Si O Si O Si O O O O O Si Si Si O O O O O O O Hf O O Hf Hf O Hf O Hf O O Hf O O O Hf O O Hf O Hf O O Hf O O O O Hf O O O Hf Hf O O O Hf O Hf O Hf O O O Hf O Hf O Hf O O O Hf O O Hf O O Hf O Hf O O O Hf O O Ga Nb O Nb O O Ga Ga O O Ga Ga Ga O O O O O O O O O", "tags": "0111011010010010000011001111000001011000110100110100011000110100110110001221211212112121121222211112112222122112222121112112211212111221221121221111111111111111111111", "positions_angstrom": [[3.617, 1.126, 7.447], [0.443, 0.75, 11.748], [5.35, 2.437, 13.072], [6.125, 2.925, 10.216], [2.63, 7.328, 5.62], [9.018, 7.379, 12.233], [3.018, 1.87, 11.582], [6.095, 4.151, 5.857], [8.334, 8.418, 13.209], [1.507, 3.139, 6.243], [9.418, 0.23, 6.074], [1.348, 7.853, 9.798], [2.141, 4.634, 6.004], [0.182, 6.115, 6.066], [2.899, 1.752, 9.977], [10.441, 2.784, 5.91], [6.279, 2.517, 6.047], [1.749, 6.162, 6.396], [7.219, 9.412, 6.926], [8.988, 1.961, 7.997], [0.293, 5.642, 10.837], [-0.13, 1.119, 10.271], [2.459, 2.173, 5.346], [8.832, 9.543, 7.026], [2.304, 7.563, 14.963], [3.688, 8.966, 10.256], [9.543, 7.932, 10.816], [3.302, 8.569, 12.83], [9.32, 8.074, 6.63], [2.61, 7.685, 8.716], [4.846, 8.746, 6.387], [6.202, 2.205, 7.646], [6.778, 5.261, 6.848], [7.239, 2.082, 11.042], [9.443, 6.507, 7.002], [7.82, 0.912, 10.122], [0.455, 4.47, 13.343], [1.699, 2.822, 7.838], [9.465, 6.393, 8.633], [7.808, 2.2, 5.596], [0.708, 7.464, 14.723], [5.263, 7.115, 11.36], [3.26, 8.761, 6.163], [0.151, 7.005, 13.071], [5.09, 1.649, 5.331], [9.194, 1.832, 6.372], [3.686, 0.449, 12.022], [2.962, 9.572, 11.596], [9.324, 9.931, 8.525], [8.135, 6.103, 11.91], [3.969, 6.852, 9.029], [2.619, 8.9, 7.641], [6.53, 4.688, 8.347], [1.384, 9.904, 11.568], [0.952, 5.621, 12.32], [3.077, 2.262, 8.474], [6.088, 8.315, 7.293], [6.265, 6.781, 6.803], [10.46, 6.948, 9.87], [1.505, 1.943, 12.148], [3.602, 1.123, 5.816], [4.046, 2.944, 12.22], [8.343, 5.433, 6.503], [1.749, 6.509, 8.004], [6.224, 3.772, 13.53], [9.853, 0.539, 12.914], [5.746, 3.326, 8.724], [9.166, 0.882, 9.224], [4.886, 7.799, 9.98], [5.972, 8.356, 8.926], [3.092, 10.142, 5.313], [4.138, 3.494, 8.574], [2.816, 2.893, 15.987], [-0.184, 8.05, 21.283], [-0.135, 9.802, 23.238], [8.266, 3.045, 15.898], [1.231, 9.8, 21.763], [1.369, 8.068, 17.838], [0.172, 4.216, 17.349], [6.48, 2.793, 21.781], [5.16, 7.126, 15.742], [5.069, 1.048, 21.293], [10.087, 4.366, 15.128], [6.282, 8.188, 17.477], [9.072, 4.544, 22.873], [6.369, 1.477, 12.266], [7.924, 9.797, 23.303], [4.906, 0.863, 19.246], [6.079, 2.519, 19.533], [7.591, 4.543, 21.494], [5.74, 3.253, 16.556], [6.48, 6.294, 21.781], [2.667, 9.798, 23.297], [7.926, 6.297, 23.303], [1.231, 2.799, 21.76], [6.257, 9.761, 19.566], [-0.292, 8.088, 19.117], [8.373, 4.923, 14.31], [4.723, 6.114, 14.174], [6.483, 9.795, 21.777], [3.552, 6.571, 19.729], [8.584, 1.178, 17.698], [5.11, 2.793, 23.254], [5.064, 4.543, 21.295], [1.23, 6.3, 21.763], [2.346, 8.05, 21.479], [0.161, 6.223, 15.601], [7.594, 8.045, 21.49], [9.07, 8.046, 22.873], [9.841, 4.474, 19.237], [3.3, 1.525, 18.131], [5.066, 8.039, 21.294], [7.924, 2.793, 23.306], [9.072, 1.047, 22.872], [5.111, 6.292, 23.254], [7.636, 9.77, 17.687], [-0.186, 4.548, 21.281], [2.165, 9.968, 17.833], [3.018, 10.382, 15.996], [0.769, 0.978, 17.601], [-0.133, 2.799, 23.238], [7.269, 2.761, 17.964], [0.906, 2.812, 19.464], [3.813, 4.547, 22.875], [5.109, 9.796, 23.244], [7.583, 6.524, 17.978], [0.963, 9.892, 19.619], [2.348, 1.048, 21.477], [6.711, 5.882, 16.199], [3.813, 8.046, 22.875], [9.065, 6.406, 19.39], [8.825, 2.75, 19.552], [10.022, 1.092, 19.267], [2.344, 4.552, 21.479], [-0.134, 6.297, 23.239], [4.984, 7.965, 19.152], [-0.181, 1.053, 21.281], [3.814, 1.046, 22.874], [0.31, 2.44, 15.619], [5.934, 0.773, 17.448], [7.597, 1.046, 21.486], [4.42, 1.693, 16.205], [2.668, 2.798, 23.29], [2.667, 6.3, 23.294], [7.836, 4.5, 12.593], [2.475, 6.258, 18.332], [4.89, 1.608, 14.358], [1.587, 2.845, 17.341], [6.354, 6.528, 19.543], [8.073, 4.575, 18.05], [6.838, 4.221, 15.292], [9.244, 9.725, 14.032], [8.417, -0.086, 15.561], [0.148, 8.94, 14.907], [4.016, 6.731, 12.651], [9.268, 1.484, 15.902], [3.297, 9.116, 14.658], [0.952, 6.207, 19.565], [2.511, 5.837, 12.241], [8.35, 3.1, 11.61], [8.847, 8.097, 17.498], [2.644, 4.467, 18.002], [8.945, 9.793, 19.272], [3.909, 7.2, 17.347], [5.068, 8.884, 15.007], [3.721, 9.612, 19.02]]}, "run_times": ["melt and quench of 2 cells with the learned potential PET-MAD, 64 runs (166 atoms): 2,062 to 4,913 s each on 4 vCPUs (AMD EPYC, Intel Xeon).", "r²SCAN relaxation, 128 runs (166 atoms): 105 to 1,262 s each on 16 vCPUs (AMD EPYC, Intel Xeon).", "HSE06 single point, 4 runs (166 atoms): 441 to 734 s each on 16 vCPUs (AMD EPYC)."]}